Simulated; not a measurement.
{"formula": "Sr3InP", "space_group": "C2/m", "property": "orbital make-up of the electronic states", "method": {"name": "r²SCAN+rVV10, with Löwdin's projections of the states", "program": "our DFT code", "known_error": "In our tests on 61 crystals, our DFT code and VASP agreed within 0.05 eV on a centre and 1 point on a share nine times in ten, but another choice of orbitals often changes a share by 10 to 60% of itself, and typically moves a centre by 0.1 eV, or by 0.3 for an early metal's d and 0.7 for a metal's p."}, "notes": ["Our DFT code projects the states on free atoms' orbitals, made orthogonal by Löwdin's method, and our own script averages over energy, so counts and shares are approximate.", "A shell's centre is the mean energy of the middle 80% of its filled states, over all its element's atoms, and its marks are the means around their 10% and 90% points. Its count includes its share of the bonds, so a formally empty shell has one too.", "Energies are from the Fermi level, and states are counted down to −17 eV. A shell may have gaps between its marks, so its centre is a mean and needn't be a level. Weight in a distant band can pull a mark far out, and the centre too.", "Densities of states are of both spins, and are converged to about 5%, except beside narrow peaks and in dips. Those at the Fermi level are averaged over about 0.1 eV, so beside a steep edge they take in its tail.", "The rest of the states lies in shells that aren't named, such as most elements' outer s, or in no orbital, as between the atoms. Most metals' empty p shells aren't projected on, so their neighbours' counts and shares take in part of that weight.", "The empty d shell of Sr is projected on for the shares, and not for the counts.", "The d shell of Sr is wide enough to take in part of the neighbours' states, so its weight at the Fermi level can be too high.", "These states are calculated without spin–orbit coupling, which would split In 5p."], "structure": {"cell": {"a": 13.725, "b": 5.977, "c": 9.32, "beta": 105.85}, "sites": [["Sr", "4i", 0.08, 0, 0.2137], ["Sr", "4i", 0.1821, 0, 0.6362], ["Sr", "4i", 0.3593, 0, 0.1025], ["In", "4i", 0.4136, 0, 0.5592], ["P", "4i", 0.1394, 0, 0.9322]], "relaxed_in": "r²SCAN+rVV10", "starting_structure": "a calculated one from the Alexandria database"}, "values": {"filled_shells": {"In 5s": {"electrons_per_atom": 1.5, "centre_eV": -5.15, "lower_mark_eV": -6.2, "upper_mark_eV": -3.2}, "In 5p": {"electrons_per_atom": 3.1, "centre_eV": -1.08, "lower_mark_eV": -3.2, "upper_mark_eV": -0.3}, "P 3p": {"electrons_per_atom": 4.9, "centre_eV": -2.0, "lower_mark_eV": -2.7, "upper_mark_eV": -1.2}}, "states_at_the_fermi_level_per_eV_per_atom": 0.33, "mean_states_per_eV_per_atom_in_ranges_from_the_fermi_level": {"−1.5 to 0 eV": 0.58, "−0.3 to 0 eV": 0.42, "0 to 0.3 eV": 0.35, "0 to 1.5 eV": 0.57}, "shares_at_the_fermi_level_percent": {"Sr 4d": 47, "In 5p": 41, "P 3p": 4, "In 5s": 1, "the rest": 9}, "states_at_the_fermi_level_per_eV_per_atom_of_its_element": {"Sr 4d": 0.26, "In 5s": 0.01, "In 5p": 0.68, "P 3p": 0.062}}, "ground_state": {"method": "r²SCAN+rVV10", "program": "our DFT code", "energy_above_hull_meV_per_atom": 70, "magnetic_order": "none"}, "notes_on_the_results": {"notes": ["Within 1.5 eV of the Fermi level the density of states, per eV and atom and averaged over about 0.1 eV, is highest (1.17) at +1.30 eV. Within 1.5 eV of the Fermi level it is lowest (0.11) at −0.50 eV."]}, "run_times": {"this_property": ["Our DFT code, r²SCAN+rVV10 single point with density of states, 2 runs (10 atoms, 196 k-points, 1,152-point k-mesh for the density of states): 71 to 73 s each on 16 vCPUs (AMD EPYC).", "Of these, the runs added for the analysis of the shells (methods run: r²SCAN+rVV10) used 19 vCPU-minutes.", "Of these, the runs added for the analysis of the Fermi level (methods run: r²SCAN+rVV10) used 19 vCPU-minutes.", "A calculation may also rest on runs that weren't added for it."]}}